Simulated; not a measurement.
{"formula": "InAlAs2", "space_group": "P-4m2", "property": "point defect", "of": {"defect": "C on As's site"}, "method": {"name": "r²SCAN+rVV10 supercell at one k-point, searched from several starting structures in PBEsol, corrected for its size, and set against HSE06's band edges", "program": "VASP 6.6.1, with our DFT code for the band edges and the permittivity, and pydefect 0.10.1 for the correction", "known_error": "Twenty-four acceptors' levels were 0.26 eV from measured ones on average, and mostly too deep; formation energies were 0.5 eV off for Schottky and Frenkel pairs, nearly all in halides, and a like calculation of neutral oxygen vacancies was 0.8 eV off."}, "notes": ["Charges from +1 to −1 were calculated, in a supercell of 48 atoms whose images lie 11.0 Å apart. There, at one mean-value k-point, away from Γ, VASP relaxed ten defect structures with PBEsol, and then, with r²SCAN+rVV10, the best at each charge that the defect held. A relaxation stops, often at its first step in the second functional, once it is predicted to gain under 4 meV more in the first or 8 meV in the second, and that gain is counted. One that runs out of steps may have up to 50 meV left. The size correction (after Kumagai and Oba) uses a static permittivity of 12.1 to 12.3 by axis.", "Only the nearest neighbours are listed, so longer bonds may be left out.", "The remaining notes are on the crystal's structure and ground state.", "The gap in r²SCAN+rVV10 is typically 20 to 30% too narrow, by our tests."], "caution": "Some of these results are doubtful; see the notes after them.", "structure": {"cell": {"a": 4.144, "c": 5.875}, "sites": [["In", "1a", 0, 0, 0], ["Al", "1c", 0.5, 0.5, 0.5], ["As", "2g", 0, 0.5, 0.2714]], "relaxed_in": "r²SCAN+rVV10", "starting_structure": "a calculated one, made by putting other elements into a structure from the Materials Project or the Crystallography Open Database and relaxing it with the learned potential PET-OMat"}, "values": {"host_band_gap_eV": 1.53, "stable_charges": [0, -1], "transition_levels": [{"charges": "0/-1", "above_valence_band_eV": 0.04, "below_conduction_band_eV": 1.49, "kind": "shallow acceptor"}], "formation_energy_with_fermi_level_at_valence_band_top_eV": {"0": 2.45, "-1": 2.49}, "formation_energy_with_fermi_level_in_mid_gap_eV": 1.72, "growth_for_these_energies": {"favours_the_defect": "most", "chemical_potentials_from_elements_at_0_K_eV": {"C": 0.0, "As": -0.72}, "in_equilibrium_with": ["the phases into which the crystal would decompose, in its place", "elemental C", "elemental In", "solid InAs from the Materials Project"]}}, "ground_state": {"method": "r²SCAN+rVV10", "program": "our DFT code", "energy_above_hull_meV_per_atom": 12, "magnetic_order": "none"}, "notes_on_the_results": {"notes": ["Aligned by the mean electrostatic potential, HSE06's valence-band top lies 0.19 eV below r²SCAN+rVV10's, and its conduction-band bottom 0.11 eV above r²SCAN+rVV10's, whose gap is 1.24 eV with the supercell's settings. Unless it is said below, a deep level stays put while those edges move, so its depth changes by that edge's shift.", "The level (0/−1) is shallow: no deeper state of its hole was found by a search that began in PBEsol, and a hydrogen-like model with a calculated band mass of 0.4 free-electron masses binds it by roughly 0.036 eV.", "At a charge of −1, it has 2 Al at 2.00 Å and 2 In at 2.25 Å, where As had 2 Al at 2.47 Å and 2 In at 2.61 Å.", "These energies put the crystal 12 meV per atom above its competing phases of other formulas, which is within the functional's error, so it is taken as level with them, which narrows the chemical potentials' range or fixes them.", "With the Fermi level at the valence-band top, the formation energy is 4.12 eV at a charge of +1. By these runs that charge is never stable, and in a larger cell the defect may not keep it.", "The remaining notes are on the crystal's structure and ground state.", "Another structure of this formula, one from Alexandria in space group I-42d, lies 12 meV per atom below the crystal."]}, "run_times": {"this_property": ["Our DFT code, r²SCAN single point, 2 runs (4 atoms): 4 s (96 k-points) and 5 s (392 k-points) on 4 vCPUs (AMD EPYC).", "Our DFT code, r²SCAN single point with band energies, 3 runs (4 atoms): from 3 s (96 k-points, bands at 14 k-points) to 5 s (96 k-points, bands at 78 k-points) on 4 vCPUs (AMD EPYC), summing to 12 s.", "Our DFT code, HSE06 single point with band energies (4 atoms, 245 k-points, bands at 4 k-points): 38 s on 16 vCPUs (AMD EPYC).", "Our DFT code, r²SCAN DFPT Γ-point phonons, permittivity and Born charges with their ground state (4 atoms, 216 k-points, 1,000-point k-mesh for the density and further k-points of its own for the field's response): 79 s on 4 vCPUs (Intel Xeon 6975P-C).", "pydefect, finite-size charge corrections, 9 runs: 2 to 3 s each on 4 vCPUs (AMD EPYC), summing to 26 s.", "Its runs, timed or not, include those on the perfect crystal, and any on an element, but not those behind its hull of competing phases."]}}